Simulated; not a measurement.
{"formula": "YZn6Ga6", "space_group": "Immm", "property": "plasma frequency and Fermi velocity", "method": {"name": "r²SCAN", "program": "The DFT code and BoltzTraP2 26.3.1", "known_error": "In our tests on 28 metals, its plasma frequencies missed the measured ones by 13% in the median and were mostly too high, most of all in the magnets Fe and FeSn, at 1.7 and 2.6 times the measured."}, "notes": ["BoltzTraP2 interpolated the bands from 2902 irreducible k-points. The sums over the Fermi surface are at 300 K, without spin–orbit coupling. The plasma frequency is Drude's, unscreened. All electrons are taken to have one mean free path λ, which isn't calculated. Correlations that make electrons heavier are left out."], "values": {"plasma_frequency_eV": 5.57, "rms_fermi_velocity_1e5_m_per_s": 8.73, "resistivity_times_mean_free_path_1e-16_ohm_m2": 14.9, "lowest_plasma_frequency_eV": 5.24, "highest_plasma_frequency_eV": 6.13, "resistivity_times_mean_free_path_along_best_axis_1e-16_ohm_m2": 12.5, "resistivity_times_mean_free_path_along_worst_axis_1e-16_ohm_m2": 16.5}, "structure": {"cell": {"a": 5.615, "b": 8.673, "c": 8.883}, "sites": [["Y", "2a", 0, 0, 0], ["Zn", "4h", 0, 0.2643, 0.5], ["Zn", "8k", 0.25, 0.25, 0.25], ["Ga", "4g", 0, 0.3534, 0], ["Ga", "4i", 0, 0, 0.3484], ["Ga", "4j", 0.5, 0, 0.1811]], "relaxed_in": "r²SCAN", "starting_structure": "a calculated one from the Alexandria database"}, "ground_state": {"method": "r²SCAN", "program": "dft", "energy_above_hull_meV_per_atom": 91, "magnetic_order": "none"}, "notes_on_the_results": {"notes": ["The plasma frequency is 6.13 eV along a, 5.31 along c and 5.24 along b, with a root mean square of 5.57. On their own k-mesh, these sums have 0.26 states per eV and atom at the Fermi level.", "The resistivity times λ is 12.5 × 10⁻¹⁶ Ω m² along a, 16.3 along b and 16.5 along c, with a harmonic mean of 14.9."]}, "run_times": {"this_property": ["r²SCAN single point with band energies, 10 runs (13 atoms, 256 k-points): from 13 s (bands at 71 k-points) to 56 s (bands at 1,451 k-points) on 16 vCPUs (Intel Xeon), summing to 4.9 min.", "BoltzTraP2, band interpolation and Boltzmann transport, 5 runs (13 atoms, 8 bands): from 6 s (71 irreducible k-points) to 61 s (2,902 irreducible k-points) on 4 vCPUs (AMD EPYC), summing to 1.7 min.", "Together these used 86 vCPU-minutes."]}}